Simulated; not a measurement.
{"fragment": "SiF2CH3", "formula": "SiCH3F2", "face": "TaSi₂(10-12)", "about": "Part of a network of reactions for the thermal atomic layer deposition of TaSi2 on itself. The slab was cut from the crystal at rev-vdW-DF2's lattice (a = 4.800, c = 6.586 Å), and is 7.6 Å thick, with its lowest 52% of atoms held and Si outermost. In rev-vdW-DF2 it had the lowest surface energy of 24 endings of 6 low-index faces that aren't polar, each in its smallest cell, at chemical potentials midway between those of the film's equilibria with its two neighbouring solids. In rev-vdW-DF2's tests of this slab with Cl, CO and an adatom, a finer k-mesh than the energies' moved an energy of adsorption by up to 0.009 eV (0.6%), a wider cell (where the site was the same) by 0.01 eV (0.7%), and more held layers by 0.06 eV (3.8%), where the percentages are of those energies' mean size.", "method": "Plane-wave PAW DFT. rev-vdW-DF2 made the structures and vibrations, from starts that learned potentials proposed, and r²SCAN+rVV10, optB88-vdW and RPBE are single points on those structures. optB88-vdW is close kin to rev-vdW-DF2, so their agreement shows little, and RPBE has no dispersion, so it binds large fragments too weakly. A star marks what is adsorbed. Each fragment is alone in its cell on a clean face, where a film that grows is crowded and rough. Energies are electronic, with no zero-point energy unless they say so. The slab is Ta27Si60, with its lowest 45 atoms held, in a cell of 1.53 nm² by 25 Å, with a dipole correction. Its k-mesh is 2×2 shifted for structures and 3×3 shifted for energies, which are extrapolated from a Gaussian smearing of 0.2 eV. Each energy had a search for lower electronic states. rev-vdW-DF2's also tested for a magnet, and the other methods have spin only where it found one. Free molecules and solids were relaxed in rev-vdW-DF2 too, in cells and meshes of their own, and each method has one cutoff for them and the slab. Atoms count as bonded within 1.22 times the sum of their covalent radii plus 0.1 Å, and hollows of different stacking aren't told apart. Wavenumbers are with the slab held still, so by the reduced mass the stretch of a bond to one of its atoms is too low, by up to about half where that atom is much the lighter.", "search": "The learned potential PET-MAD relaxed 112 starts, which were made by docking it at random sites. It then tried 64 changes to the lowest. Another learned potential relaxed 144 more starts. DFT relaxed 5 of the proposed structures.", "known_errors": ["Against 9 binding energies of H, O and small molecules on Ru, Rh and Ir, derived from measurements, the mean absolute error was 0.33 eV (29% of the mean size) in rev-vdW-DF2, 0.49 (43%) in r²SCAN+rVV10, 0.33 (29%) in optB88-vdW and 0.29 (25%) in RPBE. In rev-vdW-DF2, all of them were too strong. RPBE's error is mostly that of NH₃ and two alkanes, which it binds too weakly or not at all. In rev-vdW-DF2, 7 differences between them of over 0.2 eV (0.61 on average) were 25% off, and 100% had the right sign. So rev-vdW-DF2 missed our pass mark (0.2 eV and 25%, with differences under 50% off and 85% right in sign). Trends between faces are barely tested. No measured case had a halogen, a precursor or a large ligand, or was on Mo or a compound.", "A random 75 early fragments were searched again, about three times as hard and from another seed. In rev-vdW-DF2 that found a state over 0.1 eV lower (3% of a mean formation energy) in 6 of them, by at most 0.8 eV. The larger ones among them had had about 50 to 65 starts on PET-MAD, where later ones have 112."], "first_starts_that_became_something_else_on_PET-MAD": {"SiFCH3* + F*": 7}, "formation_energy_eV": {"reaction": "CH4(g) + SiH4(g) + 2 HF(g) → SiF2CH3* + 3.5 H2(g)", "rev-vdW-DF2": -2.93, "r²SCAN+rVV10": -3.16, "optB88-vdW": -3.09, "RPBE": -2.06, "range": "1.10 eV, 39% of their mean size (0.23 eV without RPBE)", "signs": "agree"}, "in_rev-vdW-DF2": {"bonded": "Si to 1 Si", "bonds_to_the_slab_Å": {"Si5–Si(s)": [2.37]}, "own_bonds_Å": {"C1–H2": 1.1, "C1–H3": 1.1, "C1–H4": 1.1, "C1–Si5": 1.85, "Si5–F6": 1.62, "Si5–F7": 1.61}, "bader_charge_e": -0.07, "bader_charges_e": {"C1": -0.75, "H2": 0.03, "H3": 0.03, "H4": 0.04, "Si5": 2.32, "F6": -0.88, "F7": -0.86}, "work_function_eV": {"clean": 4.94, "with_it": 4.84}, "largest_move_of_a_slab_atom_Å": 0.09, "wavenumbers_cm-1": "27 31 43 131 137 149 157 223 294 363 673 750 766 813 858 1238 1392 1400 2946 3025 3032", "poses_and_their_eV_above_it_on_the_structures_mesh": [["Si to 1 Si", 0.0], ["Si to 1 Si", 0.03]], "structure_Å": "C1 0.00 0.00 3.04; H2 0.75 -0.76 2.78; H3 0.49 0.99 3.00; H4 -0.35 -0.18 4.07; Si5 -1.44 -0.06 1.88; F6 -2.22 -1.46 2.07; F7 -2.52 1.05 2.35; Si(s) -0.89 0.37 -0.38"}, "run_times": ["a search for a fragment's poses with the learned potential PET-MAD (94 atoms): 563 s on 16 vCPUs (Intel Xeon).", "relaxations with a learned potential, and not DFT (94 atoms): 23 s on one shared H100.", "rev-vdW-DF2 relaxation of a slab, 6 runs (87 to 94 atoms): 36 to 1,242 s each on 16 vCPUs (AMD EPYC, Intel Xeon).", "rev-vdW-DF2 single point on a slab, with a search for lower electronic states, 3 runs (87 to 94 atoms): 24 to 328 s each on 16 vCPUs (AMD EPYC).", "r²SCAN+rVV10 single point on a slab, with a search for lower electronic states, 2 runs (87 to 94 atoms): 135 to 638 s each on 16 vCPUs (AMD EPYC, Intel Xeon).", "optB88-vdW single point on a slab, with a search for lower electronic states, 2 runs (87 to 94 atoms): 43 to 224 s each on 16 vCPUs (AMD EPYC, Intel Xeon).", "RPBE single point on a slab, with a search for lower electronic states, 2 runs (87 to 94 atoms): 48 to 186 s each on 16 vCPUs (AMD EPYC, Intel Xeon).", "rev-vdW-DF2 force constants of an adsorbate by finite differences in the DFT code, 2 runs (94 atoms): 441 to 526 s each on 16 vCPUs (AMD EPYC, Intel Xeon)."]}